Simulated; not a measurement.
{"material": "amorphous Ge₃₆As₂₁Te₂₇S₁₆", "family": "selector and phase-change alloys", "design": {"base": "Ge", "second": "Te", "second_percent": 27, "third": "S", "third_percent": 16, "fourth": "As", "fourth_percent": 21}, "nominal_atomic_percent": {"As": 21.0, "Ge": 36.0, "S": 16.0, "Te": 27.0}, "method": "A learned potential (a NEP) cooled 6 melts of about 100 atoms (starting temperature 1200 K) at 0.7 K/ps, under 0.3 GPa, and another, PET-MAD, annealed them. r²SCAN+rVV10 then relaxed each glass's atoms and volume at 0 K. The melts were cooled under a load, which was chosen to bring six trial glasses near their measured densities. So fast a quench leaves more disorder than a real glass has, and the composition may really crystallise or unmix. VASP then calculated the cells in r²SCAN+rVV10 at one k-point, without spin. A cell counts as relaxed if no force is over 0.15 eV/Å. A learned potential proposes how the ions follow a strain or a field, and directions in which it slides are pinned. That can leave one cell's modulus a fifth too high. The moduli are Voigt's averages, an upper bound. Neighbours are counted within 0.4 Å of the sum of their covalent radii but not across four-membered rings, and their means are over the atoms. The mean bond length averages each kind of bond's median. The formation energy is from the elements' crystals and molecules, whose runs had their own cutoff and k-meshes, with no correction. The electrons' responses are plain r²SCAN's. The spectrum is of independent electrons on a finer mesh, with the empty bands raised by HSE06's shift. Tauc's line is fitted where α is 100,000 to 400,000 per cm. The index is at 1550 nm, from that spectrum alone. The index leaves out the defects' absorption, below the Tauc gap or under 0.25 eV in r²SCAN. A nearly gapless cell's index can be a fifth from the others'.", "check_against_measurements": {"summary": "Against measurements on chalcogenide films and glasses, this method's mean error, and its root-mean-square error in a change, were: density 3% low and 4% (32 cases, and 1 with no value); Young's modulus 14% low and 20% (32 cases); index 7% high and 11% (18 cases); dielectric constant κ 4% high and 24% (8 cases, and 2 with no value); Tauc gap 22% low and 29% (27 cases). Over amorphous materials of all sorts, they were 1% high and 2% for 50 bond lengths, and 1% high and 13% for 53 coordination numbers. Between like materials the Tauc gap did no better than predicting no change. There were too few cases to judge dielectric constant κ. No formation energy or thermal conductivity was compared.", "properties": {"density": {"bar": "met", "least_change_taken_as_resolved": "10%"}, "Young's modulus": {"bar": "missed, with an error in a change of 20%, against a bar of 13% and 44% for predicting no change", "least_change_taken_as_resolved": "22%"}, "refractive index": {"bar": "missed, with an error in a change of 11%, against a bar of 3.5% and 22% for predicting no change", "least_change_taken_as_resolved": "13%"}, "mean bond length": {"bar": "missed, with an error in a change of 2.7% among films, against a bar of 2% and 22% for predicting no change", "least_change_taken_as_resolved": "4%"}, "mean coordination number": {"bar": "missed, with an error in a change of 13% (15% among films), against a bar of 10% and 69% for predicting no change", "least_change_taken_as_resolved": "17%"}}, "failed": {"Tauc gap, between like materials": "an error in a change of 29%, against a bar of 9% and 24% for predicting no change"}}, "remarks": ["Tauc's line is fitted to the cells' mean r²SCAN spectrum of independent electrons, raised by that much, where α is 100,000 to 400,000 cm⁻¹."], "caution": "Some of these results are doubtful; see the notes after them.", "density_g_per_cm3": {"mean": 4.845, "standard_error": 0.03, "cells": 6}, "youngs_modulus_gpa": {"mean": 30.828, "standard_error": 0.897, "cells": 6}, "refractive_index": {"mean": 3.997, "standard_error": 0.077, "cells": 4}, "static_dielectric_constant": {"mean": 21.953, "standard_error": 1.793, "cells": 3}, "tauc_gap_ev": {"mean": 0.685, "standard_error": 0.047, "cells": 4}, "mean_coordination": {"mean": 2.94, "standard_error": 0.013, "cells": 6}, "mean_bond_length_angstrom": {"mean": 2.516, "standard_error": 0.006, "cells": 6}, "formation_energy_ev_per_atom": {"mean": -0.003, "standard_error": 0.002, "cells": 6}, "reuss_lower_bound_on_youngs_modulus_gpa": 29.077, "neighbours": {"As": {"As": {"number": 1.19, "median_distance_angstrom": 2.487}, "Ge": {"number": 1.373, "median_distance_angstrom": 2.488}, "S": {"number": 0.056, "median_distance_angstrom": 2.251}, "Te": {"number": 0.46, "median_distance_angstrom": 2.637}}, "Ge": {"As": {"number": 0.801, "median_distance_angstrom": 2.488}, "Ge": {"number": 0.602, "median_distance_angstrom": 2.543}, "S": {"number": 0.917, "median_distance_angstrom": 2.278}, "Te": {"number": 1.389, "median_distance_angstrom": 2.668}}, "S": {"As": {"number": 0.073, "median_distance_angstrom": 2.251}, "Ge": {"number": 2.062, "median_distance_angstrom": 2.278}}, "Te": {"As": {"number": 0.358, "median_distance_angstrom": 2.637}, "Ge": {"number": 1.852, "median_distance_angstrom": 2.668}, "Te": {"number": 0.074, "median_distance_angstrom": 2.825}}}, "spectrum": {"note": "Near and below the gap it includes the defect states that so fast a quench leaves.", "photon_energy_ev": [0.2, 0.7, 1.2, 1.7, 2.2, 2.7, 3.2, 3.7], "epsilon_2": [0.0, 4.701, 5.533, 8.01, 10.326, 11.491, 12.323, 12.752]}, "notes_on_the_results": {"remarks": ["Cell 4 gave no response to a field. Its gap in r²SCAN is under 0.25 eV, which is too narrow for a finite field.", "Cell 3's response to a field is kept, but is doubtful. Its gap in r²SCAN is under 0.25 eV on the spectrum's finer mesh, and defect levels often inflate such a cell's ε∞, which here is 16.3.", "Where a cell's gap on that mesh is over 0.25 eV, ε∞ is 13.3, 14.1.", "HSE06's highest filled and lowest empty levels at Γ, which may be a defect's, lie 0.75, 0.68, 0.60, 0.56 eV apart in the cells. It puts the six levels on each side of the gap 0.33 eV further apart, on average, than r²SCAN does.", "The cells' own indices are 4.003, 3.945, 4.205, 3.834, and those cells' mean density is 4.810 g/cm³.", "These cells' mean spectrum absorbs at the index's wavelength (α is about 40,000 cm⁻¹), so that figure is the real part."]}, "run_times": ["melt and quench on a learned NEP in LAMMPS, and an anneal on PET-MAD-S 1.6, 6 runs (97 to 103 atoms): 1,090 to 1,198 s each on 4 vCPUs (AMD EPYC).", "r²SCAN+rVV10 relaxation in VASP, 6 runs (97 to 103 atoms): 465 to 2,453 s each on 16 vCPUs (AMD EPYC, Intel Xeon).", "r²SCAN response to a field in VASP, 3 runs (97 to 103 atoms): 1,507 to 3,159 s each on 16 vCPUs (AMD EPYC, Intel Xeon).", "r²SCAN+rVV10 force constants in VASP, 3 runs (97 to 103 atoms): 477 to 722 s each on 16 vCPUs (AMD EPYC, Intel Xeon).", "r²SCAN+rVV10 elastic constants in VASP, 6 runs (97 to 103 atoms): 840 to 1,421 s each on 16 vCPUs (AMD EPYC, Intel Xeon).", "HSE06 levels in VASP, 4 runs (97 to 103 atoms): 114 to 366 s each on 16 vCPUs (AMD EPYC, Intel Xeon).", "r²SCAN optical spectrum in VASP, 4 runs (97 to 103 atoms): 500 to 706 s each on 16 vCPUs (AMD EPYC, Intel Xeon).", "r²SCAN response to a field in VASP, with no result: 121 s on 16 vCPUs (AMD EPYC)."]}